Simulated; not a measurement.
{"formula": "C20H18Br4Cl2I2N2O2", "space_group": "P-1", "property": "refractive index and optical absorption", "method": {"name": "r²SCAN+rVV10 by independent particles, moved to HSE06's gap, without excitons, local fields, phonons or spin–orbit coupling", "program": "dft", "known_error": "In our tests on three crystals of molecules or rare-gas atoms the refractive index was 6 to 9% too high, partly because their relaxed cells are denser than the measured ones."}, "notes": ["Local fields, which are strong in a molecule or a molecular ion, would lower the index most along its bonds, and can halve the birefringence, though they hardly changed a carbonate's. If p, d or f levels of I form a band edge, spin–orbit coupling mixes them, which can brighten a weak or forbidden transition, though not one that parity forbids, and can shrink the spread between polarisations.", "The onsets rest on HSE06's gap, which is too narrow in such crystals, and leave out excitons, which lower a real edge and so take back much of that error, or reverse it. In our two tests, that gap lay 0.3 and 0.4 eV above the measured edge of absorption.", "The remaining notes are on the crystal's structure and ground state.", "With spin–orbit coupling a gap in r²SCAN+rVV10 is usually too narrow, so it needn't be nearer the real one than the gap without."], "caution": "Some of these results are doubtful; see the notes after them.", "structure": {"cell": {"a": 8.352, "b": 8.985, "c": 9.19, "alpha": 107.67, "beta": 93.3, "gamma": 95.72}, "sites": [["C", "2i", 0.0397, 0.3874, 0.2902], ["C", "2i", 0.1077, 0.8787, 0.7828], ["C", "2i", 0.1313, 0.203, 0.3997], ["C", "2i", 0.164, 0.5, 0.3721], ["C", "2i", 0.2405, 0.9011, 0.6832], ["C", "2i", 0.2607, 0.3108, 0.4792], ["C", "2i", 0.2762, 0.4623, 0.4681], ["C", "2i", 0.3385, 0.4221, 0.9586], ["C", "2i", 0.3936, 0.556, 0.9036], ["C", "2i", 0.4402, 0.3641, 0.0405], ["H", "2i", 0.0514, 0.5913, 0.7869], ["H", "2i", 0.052, 0.9862, 0.829], ["H", "2i", 0.1146, 0.0829, 0.402], ["H", "2i", 0.1523, 0.8403, 0.8777], ["H", "2i", 0.1749, 0.6154, 0.3562], ["H", "2i", 0.1951, 0.9313, 0.5833], ["H", "2i", 0.2997, 0.7951, 0.6443], ["H", "2i", 0.3319, 0.9963, 0.7503], ["H", "2i", 0.3751, 0.5482, 0.5328], ["O", "2i", 0.3113, 0.5911, 0.808], ["N", "2i", 0.0251, 0.2431, 0.3065], ["I", "2i", 0.2728, 0.8406, 0.2043], ["Br", "2i", 0.1228, 0.3311, 0.8938], ["Br", "2i", 0.383, 0.1846, 0.1001], ["Cl", "2i", 0.4054, 0.2509, 0.5822]], "relaxed_in": "r²SCAN+rVV10", "starting_structure": "a measured one from the Crystallography Open Database"}, "values": {"refractive_index_at_long_wavelengths": 1.99, "electronic_permittivity": 3.97, "refractive_index_at_589_nm": 1.41, "refractive_index_at_589_nm_by_polarisation": {"at 53° from b": 0.19, "at 47° from b": 1.95, "at 31° from c": 2.1}, "birefringence_at_long_wavelengths": 0.396, "birefringence_at_589_nm": 1.91, "abbe_number": null, "onset_of_direct_absorption_at_1_per_μm_eV": 1.75, "onset_above_band_gap_eV": 0.03, "onset_of_direct_absorption_at_10_per_μm_eV": 1.82, "direct_absorption_at_589_nm_per_μm": 6.2, "efficiency_of_an_ideal_solar_cell_0.5_μm_thick_by_direct_absorption_percent": 17.5}, "ground_state": {"method": "r²SCAN+rVV10", "program": "dft", "energy_above_hull_meV_per_atom": 277, "magnetic_order": "none"}, "notes_on_the_results": {"notes": ["Every transition is moved up by 0.64 eV, which makes the least direct gap 1.73 eV, as in HSE06. That is also its band gap.", "The transition across r²SCAN+rVV10's least direct gap, at Γ, is forbidden or nearly so: its Kane energy 2|p|²/m is under 0.01 eV. The first transition at that point whose mean Kane energy is 1 eV or more lies 2.90 eV higher. But absorption is strong just above that gap, so the transition across the least direct gap doesn't describe the edge.", "Some polarisation reaches 1 per μm at 1.74 eV, and at 1.85 eV all of them do, a spread of 0.12 eV. The first polarisation lies at 38° from b and the last at 10° from c, 85° apart.", "Up to 9 eV, the mean ε₂, smoothed by 0.1 eV, has 7 peaks, of which the lowest in energy and the most prominent are 2.7 at 1.9 eV, 2.5 at 3.3 eV, 4.4 at 4.7 eV and 5.1 at 5.7 eV.", "Light of 589 nm lies above the direct gap, so the index there is the real part of a complex one, which we haven't tested and which can change fast with the wavelength. The mean index doesn't rise from 656 nm to 486, where it is 2.25 and 2.01, so it has no Abbe number.", "The mean indices, the absorption, its onsets and the efficiency are from n and k averaged over the three principal polarisations, whose permittivities are the eigenvalues of the complex tensor. The electronic permittivity is the mean of those eigenvalues in the static limit, and so needn't be the mean index squared. At 589 nm the three polarisations have indices of 0.19, 1.95 and 2.10, and coefficients 4πk/λ of 17, 0.63 and 0.78 per μm. The onsets that are given for single polarisations are for linear ones, which needn't be these. Where the polarisations differ much, a real film or powder can be far from their mean, depending on its grains' size and orientation. For the first polarisation, ε₁ is negative, and a flat face would reflect 63% of the light, so the coefficient says how fast light dies away inside the crystal, and not how much of a beam is absorbed. Strong transitions at lower photon energies push at least one polarisation's ε₁ near or below zero there. Local fields and those transitions' lifetimes would move and weaken that resonance, so the values at this wavelength are only rough.", "Sunlight (AM1.5G) offers 21.7 mA/cm² above the band gap of 1.73 eV, of which a film 500 nm thick on a mirror, with no reflection at its front, absorbs 13.5. With only the radiative loss of a perfect absorber with that gap, a film's efficiency would be 17.5%.", "Spin–orbit coupling, which is left out, narrows the least direct gap by 0.23 eV, and may move the onsets by as much. The absorption at 589 nm could then be much stronger.", "The remaining notes are on the crystal's structure and ground state.", "Its volume ends 6% smaller than in the measured structure from which it began. The calculation leaves out thermal and zero-point expansion.", "In our tests on crystals of molecules, so narrow a gap in r²SCAN+rVV10 was typically 25 to 40% narrower than HSE06's, which may itself be too narrow."]}, "run_times": {"this_property": ["HSE06 single point with band energies (50 atoms, 18 k-points, bands at 7 k-points): 33 s on 32 vCPUs (Intel Xeon).", "r²SCAN+rVV10 single point with independent-particle optics (50 atoms, 36 k-points, 240 bands, k·p interpolation between the k-points): 55 s on 16 vCPUs (Intel Xeon).", "r²SCAN+rVV10 single point with independent-particle optics (50 atoms, 36 k-points, 1 k-point for the optics, 63 empty bands): 56 s on 16 vCPUs (Intel Xeon).", "Together these used 47 vCPU-minutes."]}}